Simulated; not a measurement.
{"formula": "Fe2SbSe3", "space_group": "Pm", "property": "magnetic ground state among collinear orders", "method": {"name": "r²SCAN", "program": "dft", "known_error": "On metals of V to Ni other than oxides and halides in our tests, it told rightly whether a magnet has a net moment or is an antiferromagnet in 82 of 96, made strong magnets' net moments 14% too large on average, and gave moments to 13 of 22 that have no magnetic order. Its competing phases and elements may have used any of our builds. Put on one zero, their energies agreed within 0.13 meV per atom in nine of ten, but about one magnetic run in fifty ended in another state."}, "notes": ["The moments are spins alone, and a site's is that within a sphere whose radius is about 0.4 of its atom's shortest bond.", "A label such as Fe1 counts that element's sites, in the structure's order.", "The values with spin–orbit coupling rest on a further run, with no atom moved and the spins started along c. All the others leave it out.", "Plain r²SCAN's moments in the antiferromagnetic metals that we tested were about right where the measured ones are large, but 1 to 2 μB too high where those are about 2 μB or less. Plain r²SCAN also gives moments, small or large, to many metals that have no magnetic order.", "Without a U, r²SCAN can turn an insulating sulfide or selenide with moments into a metal, as r²SCAN did GaV₄S₈ in our tests, though most such metals had no gap in HSE06 either."], "caution": "Some of these results are doubtful; see the notes after them.", "values": {"magnetic_order": "antiferromagnetic", "kind_of_order_is_decided_in_this_method": true, "net_moment_μB_per_formula_unit": 0.0, "site_moments_μB": {"Fe1": [3.01, -3.01], "Fe2": [2.82, -2.82], "Sb": [0.1, -0.1], "Se1": [0.08, -0.08], "Se3": [0.03, -0.03]}, "with_spin_orbit": {"sizes_of_spin_moments_μB": {"Fe": {"from": 2.8, "to": 3.0}}}, "without_it_on_the_same_k_points": {"sizes_of_spin_moments_μB": {"Fe": {"from": 2.81, "to": 3.01}}}, "list_of_orders": [{"order": "the ground state's order (spins opposed in none of the Fe1–Fe1 pairs at 3.63 Å, all of the Fe1–Fe2 pairs at 4.31 Å, all at 4.33 Å and none at 4.50 Å)", "energy_meV_per_magnetic_atom": -92}, {"order": "spins opposed in none of the Fe1–Fe1 pairs at 3.63 Å, all of the Fe1–Fe2 pairs at 4.31 Å, none at 4.33 Å and all at 4.50 Å", "energy_meV_per_magnetic_atom": -70}, {"order": "spins opposed in none of the Fe1–Fe1 pairs at 3.63 Å, all of the Fe1–Fe2 pairs at 4.31 Å, all at 4.33 Å and all at 4.50 Å", "energy_meV_per_magnetic_atom": -57}, {"order": "parallel spins", "energy_meV_per_magnetic_atom": 0}, {"order": "spins opposed in all of the Fe1–Fe1 pairs at 3.63 Å, half of the Fe1–Fe2 pairs at 4.31 Å, half at 4.33 Å and half at 4.50 Å", "energy_meV_per_magnetic_atom": 12.1}]}, "structure": {"cell": {"a": 5.356, "b": 3.63, "c": 6.289, "beta": 95.91}, "sites": [["Fe", "1a", 0, 0, 0], ["Fe", "1b", 0.472, 0.5, 0.5227], ["Sb", "1a", 0.7888, 0, 0.3729], ["Se", "1a", 0.198, 0, 0.6468], ["Se", "1b", 0.267, 0.5, 0.1609], ["Se", "1b", 0.713, 0.5, 0.8631]], "relaxed_in": "r²SCAN", "starting_structure": "a calculated one from the Open Quantum Materials Database"}, "ground_state": {"method": "r²SCAN", "program": "dft", "energy_above_hull_meV_per_atom": 157}, "notes_on_the_results": {"notes": ["By their coarse meshes of k-points, the list's energies can be several meV off.", "Spins are parallel out to 3.63 Å, and opposed in all of the Fe1–Fe2 pairs at 4.31 Å and in all at 4.33 Å. The spins form alternating (101) layers, 3.9 Å apart.", "This is the lowest state found from 32 collinear starts. The list's distances and energies, per Fe, are from rougher runs with fewer k-points, on one structure close to the final one. With the two compared states relaxed and with the full k-points, this state lies 29 meV per Fe below parallel spins. The list leaves out further states, from −57 up.", "By our own fit to the orders' energies, the couplings compete. So a non-collinear order, which this search leaves out, may be lower."]}}